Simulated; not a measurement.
{"formula": "BaCaP4O12", "space_group": "P2_1/c", "property": "electric field gradients and quadrupole couplings", "method": {"name": "r²SCAN", "program": "dft", "known_error": "In our tests on 74 crystals, 83 quadrupole couplings of various elements lay typically 10% from the measured ones, and within 25% four times in five, though small ones can be far off."}, "notes": ["The gradients are for atoms at rest. Vzz is the tensor's principal value of largest size. A coupling is the size of eQVzz/h, for the isotope's tabulated quadrupole moment Q (Stone, IAEA, INDC(NDS)-0833, 2021). A site's number counts its element's sites in the structure's order.", "The remaining notes are on the crystal's structure and ground state.", "The gap in r²SCAN is typically 20 to 30% too narrow, by our tests."], "values": {"sites": {"Ba": {"Vzz_1e21_V_per_m2": 9.28, "asymmetry": 0.7, "isotope": "137Ba", "quadrupole_coupling_size_MHz": 53.0, "highest_NQR_line_MHz": 28.5}, "Ca": {"Vzz_1e21_V_per_m2": -2.3, "asymmetry": 0.79, "isotope": "43Ca", "quadrupole_coupling_size_MHz": 2.27, "highest_NQR_line_MHz": 0.455}, "P1": {"Vzz_1e21_V_per_m2": -6.43, "asymmetry": 0.54}, "P2": {"Vzz_1e21_V_per_m2": -6.9, "asymmetry": 0.6}, "P3": {"Vzz_1e21_V_per_m2": -7.59, "asymmetry": 0.59}, "P4": {"Vzz_1e21_V_per_m2": -8.18, "asymmetry": 0.59}, "O1": {"Vzz_1e21_V_per_m2": 7.86, "asymmetry": 0.19, "Vzz_axis": "towards a neighbouring P", "isotope": "17O", "quadrupole_coupling_size_MHz": 4.87, "highest_NQR_line_MHz": 1.45}, "O2": {"Vzz_1e21_V_per_m2": 14.0, "asymmetry": 0.28, "Vzz_axis": "at 22° to its shortest bond (to P)", "isotope": "17O", "quadrupole_coupling_size_MHz": 8.68, "highest_NQR_line_MHz": 2.56}, "O3": {"Vzz_1e21_V_per_m2": 7.61, "asymmetry": 0.12, "Vzz_axis": "towards a neighbouring P", "isotope": "17O", "quadrupole_coupling_size_MHz": 4.71, "highest_NQR_line_MHz": 1.41}, "O4": {"Vzz_1e21_V_per_m2": 8.18, "asymmetry": 0.07, "Vzz_axis": "towards a neighbouring P", "isotope": "17O", "quadrupole_coupling_size_MHz": 5.06, "highest_NQR_line_MHz": 1.52}, "O5": {"Vzz_1e21_V_per_m2": 13.5, "asymmetry": 0.42, "Vzz_axis": "at 24° to its shortest bond (to P)", "isotope": "17O", "quadrupole_coupling_size_MHz": 8.38, "highest_NQR_line_MHz": 2.44}, "O6": {"Vzz_1e21_V_per_m2": 8.03, "asymmetry": 0.18, "Vzz_axis": "towards a neighbouring P", "isotope": "17O", "quadrupole_coupling_size_MHz": 4.97, "highest_NQR_line_MHz": 1.48}, "O7": {"Vzz_1e21_V_per_m2": 8.23, "asymmetry": 0.14, "Vzz_axis": "towards a neighbouring P", "isotope": "17O", "quadrupole_coupling_size_MHz": 5.1, "highest_NQR_line_MHz": 1.52}, "O8": {"Vzz_1e21_V_per_m2": 14.1, "asymmetry": 0.26, "Vzz_axis": "at 19° to its shortest bond (to P)", "isotope": "17O", "quadrupole_coupling_size_MHz": 8.76, "highest_NQR_line_MHz": 2.59}, "O9": {"Vzz_1e21_V_per_m2": 8.41, "asymmetry": 0.16, "Vzz_axis": "towards a neighbouring P", "isotope": "17O", "quadrupole_coupling_size_MHz": 5.21, "highest_NQR_line_MHz": 1.55}, "O10": {"Vzz_1e21_V_per_m2": 8.53, "asymmetry": 0.2, "Vzz_axis": "towards a neighbouring P", "isotope": "17O", "quadrupole_coupling_size_MHz": 5.28, "highest_NQR_line_MHz": 1.57}, "O11": {"Vzz_1e21_V_per_m2": 8.27, "asymmetry": 0.13, "Vzz_axis": "towards a neighbouring P", "isotope": "17O", "quadrupole_coupling_size_MHz": 5.12, "highest_NQR_line_MHz": 1.53}, "O12": {"Vzz_1e21_V_per_m2": 13.7, "asymmetry": 0.35, "Vzz_axis": "at 23° to its shortest bond (to P)", "isotope": "17O", "quadrupole_coupling_size_MHz": 8.49, "highest_NQR_line_MHz": 2.49}}}, "structure": {"cell": {"a": 7.257, "b": 9.246, "c": 16.773, "beta": 114.65}, "sites": [["Ba", "4e", 0.1478, 0.1081, 0.1333], ["Ca", "4e", 0.3463, 0.7372, 0.8444], ["P", "4e", 0.0867, 0.1025, 0.3233], ["P", "4e", 0.2774, 0.7486, 0.5427], ["P", "4e", 0.3052, 0.5184, 0.1723], ["P", "4e", 0.3136, 0.1595, 0.9388], ["O", "4e", 0.0183, 0.7056, 0.2502], ["O", "4e", 0.0706, 0.5105, 0.1538], ["O", "4e", 0.1397, 0.654, 0.5651], ["O", "4e", 0.1904, 0.0399, 0.8838], ["O", "4e", 0.2007, 0.1861, 0.4136], ["O", "4e", 0.2166, 0.7253, 0.9473], ["O", "4e", 0.2304, 0.4988, 0.8089], ["O", "4e", 0.3006, 0.595, 0.0862], ["O", "4e", 0.3677, 0.1338, 0.6681], ["O", "4e", 0.3886, 0.1514, 0.0364], ["O", "4e", 0.4214, 0.6062, 0.2522], ["O", "4e", 0.4987, 0.1847, 0.9109]], "relaxed_in": "r²SCAN", "starting_structure": "a calculated one from the Materials Project"}, "ground_state": {"method": "r²SCAN", "program": "dft", "energy_above_hull_meV_per_atom": 0, "magnetic_order": "none"}, "notes_on_the_results": {"notes": ["By Löwdin's projections, O12's p orbital along the axis of Vzz holds 1.48 electrons, and the two across it 1.81 each on average; O2's p orbital along the axis of Vzz holds 1.48 electrons, and the two across it 1.81 each on average; O8's p orbital along the axis of Vzz holds 1.47 electrons, and the two across it 1.82 each on average. These counts move charge from anions to cations, so they compare only between sites with like neighbours, and to about 0.03 electron. In our tests such counts followed large changes of a gradient, but not always those of about 10%."]}, "run_times": {"this_property": ["r²SCAN single point with electric field gradients (72 atoms, 40 k-points): 55 s on 16 vCPUs (AMD EPYC).", "r²SCAN single point (72 atoms, 40 k-points): 74 s on 16 vCPUs (AMD EPYC).", "Together these used 34 vCPU-minutes."]}}